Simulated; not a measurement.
{"formula": "SrThBr6", "space_group": "Pmma", "property": "point defect", "of": {"defect": "Th on Sr's site"}, "method": {"name": "HSE06 supercell at one k-point, with the atoms held where r²SCAN+rVV10 left them after a search in PBEsol, and corrected for its size", "program": "VASP 6.6.1, with our DFT code for the band gap and the permittivities, and pydefect 0.10.1 for the correction"}, "notes": ["Charges from +2 to 0 were calculated, in a supercell of 48 atoms whose images lie 10.2 Å apart. There, at one mean-value k-point, away from Γ, VASP relaxed ten defect structures with PBEsol, and then, with r²SCAN+rVV10, the best at each charge that the defect held. A relaxation stops, often at its first step in the second functional, once it is predicted to gain under 4 meV more in the first or 8 meV in the second, and that gain is counted. One that runs out of steps may have up to 50 meV left. The size correction (after Kumagai and Oba) uses a static permittivity of 6.8 to 12.5 by axis.", "Only the nearest neighbours are listed, so longer bonds may be left out.", "The remaining notes are on the crystal's structure and ground state.", "The gap of a halide in r²SCAN+rVV10 is typically 25 to 35% too narrow, by our tests.", "With spin–orbit coupling a gap in r²SCAN+rVV10 is usually too narrow, so it needn't be nearer the real one than the gap without."], "caution": "Some of these results are doubtful; see the notes after them.", "structure": {"cell": {"a": 9.215, "b": 4.387, "c": 11.785}, "sites": [["Sr", "2e", 0.25, 0, 0.2379], ["Th", "2f", 0.25, 0.5, 0.7657], ["Br", "2e", 0.25, 0, 0.592], ["Br", "2f", 0.25, 0.5, 0.0487], ["Br", "4i", 0.0672, 0, 0.8638], ["Br", "4j", 0.0491, 0.5, 0.3483]], "relaxed_in": "r²SCAN+rVV10", "starting_structure": "a calculated one from the Materials Project"}, "values": {"host_band_gap_eV": 3.81, "stable_charges": null, "transition_levels": [{"charges": "+2/+1", "above_valence_band_eV": null, "below_conduction_band_eV": null}, {"charges": "+1/0", "above_valence_band_eV": null, "below_conduction_band_eV": null}]}, "ground_state": {"method": "r²SCAN+rVV10", "program": "our DFT code", "energy_above_hull_meV_per_atom": 32, "magnetic_order": "none"}, "notes_on_the_results": {"notes": ["VASP then ran HSE06 on two of the defect's structures and on the perfect cell, with the atoms held. Those are the states that were stable in r²SCAN or might become so, with any other spin that lay lowest in PBEsol but that neither of the two could hold, and the hybrid hasn't tested any other charge. The valence-band top is the perfect cell's highest level, moved by r²SCAN's step from its k-point to the true top, and the gap of 3.8 eV is HSE06's by our DFT code. These values leave out spin–orbit coupling, which narrows the ground state's gap by 0.17 eV.", "As the Fermi level rises through the gap, the defect's charge seems to go from +2 to +1, then 0. (+2/+1) isn't settled: at a charge of +1, the study in r²SCAN, with self-interaction taken out, traps its electron, and the hybrid binds it less than that study does, and by under 0.6 eV if at all, on a structure from that study. (+1/0) isn't settled: at a charge of +1, the study in r²SCAN, with self-interaction taken out, traps its electron, and the hybrid binds it less than that study does, and by under 0.6 eV if at all, on a structure from that study. It isn't known whether the defect can turn negative.", "Counting from the valence-band top, the study from r²SCAN+rVV10's energies, in the same gap, has (+2/+1) at 2.81 eV; (+1/0) not settled. That study's energy at a charge of +1 isn't plain r²SCAN's, whose self-interaction tends to spread a carrier. The trapped electron's energy is taken from its orbital, as calculated in the same structure without that carrier.", "At a charge of +2, it has 8 Br at 2.84 to 3.18 Å, where Sr had 8 Br at 3.13 to 3.16 Å.", "With self-interaction taken out, the study in r²SCAN traps an electron 1.00 eV from the conduction-band bottom, at a charge of +1. Methods can differ by half an eV or more on such a carrier, even on one structure.", "Where Th has a partly filled d or f shell, its levels are less sure, since its structures and spins come from semilocal functionals, and a hybrid too can misplace such a shell. Much of the conduction-band bottom lies on Th, whose 5f levels r²SCAN+rVV10 misplaces, so the defect's levels are less sure than usual.", "These further numbers aren't settled. A state at a charge of +1 isn't counted, since a carrier is bound less than in r²SCAN with its self-interaction taken out. If it is counted, then by HSE06's own states, at +2 and +1, (+2/+1) lies 0.49 eV below the conduction-band bottom.", "HSE06 often makes so wide a gap too narrow, by a few tenths of an eV or, in the widest, by over 2 eV, so levels may lie further from one edge or both than is given, and one just inside the true gap may be missed."], "on_the_method": {"known_error": "This sort of defect wasn't checked systematically, but donors' levels deeper than 0.1 eV were 0.3 eV from measured ones on average, and anion vacancies' 0.5 eV."}}, "run_times": {"this_property": ["Our DFT code, r²SCAN single point, 2 runs (16 atoms): 13 s (24 k-points) and 20 s (84 k-points) on 4 vCPUs (AMD EPYC).", "Our DFT code, r²SCAN single point with band energies (16 atoms, 24 k-points, bands at 55 k-points): 13 s on 16 vCPUs (AMD EPYC).", "Our DFT code, r²SCAN single point with band energies (16 atoms, 24 k-points, bands at 14 k-points): 16 s on 4 vCPUs (AMD EPYC).", "Our DFT code, HSE06 single point with band energies (16 atoms, 30 k-points, bands at 1 k-point): 41 s on 32 vCPUs (AMD EPYC).", "Our DFT code, r²SCAN single point with band energies (16 atoms, 48 k-points, bands at 4 k-points): 24 s on 4 vCPUs (Intel Xeon).", "Our DFT code, r²SCAN DFPT Γ-point phonons, permittivity and Born charges with their ground state (16 atoms, 36 k-points, further k-points of its own for the field's response): 66 s on 16 vCPUs (Intel Xeon).", "pydefect, finite-size charge corrections, 15 runs: 2 to 4 s each on 4 vCPUs, summing to 33 s.", "Its runs, timed or not, include those on the perfect crystal, and the semilocal search for the defect's structures."]}}